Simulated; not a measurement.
{"formula": "Ba2SrYSe4", "space_group": "P2/m", "property": "plasma frequency and Fermi velocity", "method": {"name": "r²SCAN+rVV10", "program": "The DFT code and BoltzTraP2 26.3.1", "known_error": "In our tests on 28 metals, its plasma frequencies missed the measured ones by 13% in the median and were mostly too high, most of all in the magnets Fe and FeSn, at 1.7 and 2.6 times the measured."}, "notes": ["BoltzTraP2 interpolated the bands from 666 irreducible k-points. The sums over the Fermi surface are at 300 K, without spin–orbit coupling. The plasma frequency is Drude's, unscreened. All electrons are taken to have one mean free path λ, which isn't calculated. Correlations that make electrons heavier are left out."], "values": {"plasma_frequency_eV": 3.19, "rms_fermi_velocity_1e5_m_per_s": 6.85, "resistivity_times_mean_free_path_1e-16_ohm_m2": 33.4, "lowest_plasma_frequency_eV": 2.99, "highest_plasma_frequency_eV": 3.36, "resistivity_times_mean_free_path_along_best_axis_1e-16_ohm_m2": 30.9, "resistivity_times_mean_free_path_along_worst_axis_1e-16_ohm_m2": 37.8}, "structure": {"cell": {"a": 7.625, "b": 4.381, "c": 7.764, "beta": 108.9}, "sites": [["Ba", "1a", 0, 0, 0], ["Ba", "1e", 0.5, 0.5, 0], ["Sr", "1f", 0, 0.5, 0.5], ["Y", "1g", 0.5, 0, 0.5], ["Se", "2m", 0.2552, 0, 0.7243], ["Se", "2n", 0.2718, 0.5, 0.2813]], "relaxed_in": "r²SCAN+rVV10", "starting_structure": "a calculated one from the Alexandria database"}, "ground_state": {"method": "r²SCAN+rVV10", "program": "dft", "energy_above_hull_meV_per_atom": 26, "magnetic_order": "none"}, "notes_on_the_results": {"notes": ["The plasma frequency is 3.36 eV along b, 3.21 at 2° from [101] and 2.99 at 3° from [10−1], with a root mean square of 3.19. On their own k-mesh, these sums have 0.25 states per eV and atom at the Fermi level.", "The resistivity times λ is 30.9 × 10⁻¹⁶ Ω m² along b, 32.2 along [101] and 37.8 along [10−1], with a harmonic mean of 33.4."]}, "run_times": {"this_property": ["r²SCAN+rVV10 single point with band energies, 5 runs (8 atoms, 200 k-points): from 10 s (bands at 100 k-points) to 17 s (bands at 666 k-points) on 16 vCPUs (AMD EPYC), summing to 68 s.", "BoltzTraP2, band interpolation and Boltzmann transport, 3 runs (8 atoms, 2 bands): from 3 s (100 irreducible k-points) to 3 s (666 irreducible k-points) on 4 vCPUs (AMD EPYC), summing to 9 s.", "Together these used 19 vCPU-minutes."]}}